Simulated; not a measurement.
{"formula": "C13H16N2S", "space_group": "P-1", "property": "band gap", "method": {"name": "HSE06, without phonons or spin–orbit coupling, but for the values that name the coupling", "program": "dft", "known_error": "In our tests on crystals of molecules or rare-gas atoms, HSE06's gap was 2 to 4.6 eV narrower than our G₀W₀'s and 3.8 narrower than one measured band gap, though 0.3 above one edge of absorption."}, "notes": ["HSE06's band edges were sought on its k-mesh, at points where the ground state's bands lie at or near their edges, and where its own levels pointed to a narrower gap. So a place that symmetry doesn't fix is usually taken from those bands, and is only rough.", "Coordinates of k are in the reciprocal axes of the conventional cell."], "structure": {"cell": {"a": 8.296, "b": 8.566, "c": 10.02, "alpha": 109.97, "beta": 102.89, "gamma": 107.19}, "sites": [["C", "2i", 0.0441, 0.4563, 0.2437], ["C", "2i", 0.0554, 0.4691, 0.8149], ["C", "2i", 0.1007, 0.1923, 0.8021], ["C", "2i", 0.127, 0.1578, 0.9291], ["C", "2i", 0.1889, 0.1448, 0.7021], ["C", "2i", 0.1972, 0.8255, 0.3144], ["C", "2i", 0.2316, 0.5639, 0.3597], ["C", "2i", 0.242, 0.0733, 0.9561], ["C", "2i", 0.2427, 0.577, 0.9305], ["C", "2i", 0.2333, 0.5828, 0.518], ["C", "2i", 0.3033, 0.0599, 0.7292], ["C", "2i", 0.3293, 0.0235, 0.8555], ["C", "2i", 0.3618, 0.4795, 0.3162], ["H", "2i", 0.0142, 0.6886, 0.79], ["H", "2i", 0.0567, 0.1964, 1.0053], ["H", "2i", 0.1432, 0.6459, 0.551], ["H", "2i", 0.1664, 0.1709, 0.6024], ["H", "2i", 0.1881, 0.4487, 0.5171], ["H", "2i", 0.2521, 0.5594, 0.0346], ["H", "2i", 0.2622, 0.0469, 0.056], ["H", "2i", 0.2793, 0.7205, 0.9593], ["H", "2i", 0.3423, 0.5368, 0.8892], ["H", "2i", 0.3193, 0.3435, 0.3109], ["H", "2i", 0.372, 0.0211, 0.6515], ["H", "2i", 0.365, 0.4691, 0.2053], ["H", "2i", 0.3698, 0.6665, 0.603], ["H", "2i", 0.418, 0.9558, 0.8742], ["H", "2i", 0.4279, 0.8282, 0.4328], ["H", "2i", 0.4983, 0.5633, 0.4009], ["N", "2i", 0.0179, 0.7206, 0.2282], ["N", "2i", 0.2964, 0.7454, 0.3634], ["S", "2i", 0.293, 0.0478, 0.3536]], "relaxed_in": "r²SCAN+rVV10", "starting_structure": "a measured one from the Crystallography Open Database"}, "values": {"band_gap_eV": 4.3, "gap_type": "indirect", "valence_top_at": "zone-boundary point k = (0, 0.5, −0.5)", "conduction_bottom_at": "zone-boundary point k = (0, 0, 0.5)", "least_direct_gap_eV": 4.37, "least_direct_gap_at": "near k = (0, 0.2, −0.42)", "band_gap_with_spin_orbit_eV": 4.3}, "ground_state": {"method": "r²SCAN+rVV10", "program": "dft", "energy_above_hull_meV_per_atom": 151, "band_gap_eV": 3.44, "magnetic_order": "none"}, "notes_on_the_results": {"notes": ["Spin–orbit coupling doesn't change the gap in r²SCAN on this structure, and so is taken not to change HSE06's.", "The remaining notes are on the crystal's structure and ground state.", "Its volume ends 7% smaller than in the measured structure from which it began. The calculation leaves out thermal and zero-point expansion."]}, "run_times": {"this_property": ["HSE06 single point with band energies (64 atoms, 12 k-points, bands at 5 k-points): 24 s on 32 vCPUs (AMD EPYC).", "r²SCAN single point, 2 runs (64 atoms): 7 s (18 k-points) and 18 s (80 k-points) on 16 vCPUs (AMD EPYC).", "r²SCAN single point with band energies, 3 runs (64 atoms, 18 k-points): from 12 s (bands at 15 k-points) to 29 s (bands at 96 k-points) on 16 vCPUs (AMD EPYC), summing to 55 s.", "r²SCAN+SOC single point with band energies (64 atoms, 18 k-points, with a search for the band edges over many further k-points): 30 s on 16 vCPUs (AMD EPYC).", "Together these used 42 vCPU-minutes.", "Of these, the runs added for a study of the band edges with spin–orbit coupling (methods run: r²SCAN, r²SCAN+SOC) used 29 vCPU-minutes.", "A calculation may also rest on runs that weren't added for it."]}}